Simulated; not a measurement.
{"formula": "La3MnFeS7", "space_group": "P6_3", "property": "relaxed structure and formation energy", "method": {"name": "r²SCAN", "program": "dft", "known_error": "On compounds other than oxides and halides in our tests, it missed measured formation enthalpies by 0.06 eV per atom and volumes by 1.6% on average. Its competing phases and elements may have used any of our builds. Put on one zero, their energies agreed within 0.13 meV per atom in nine of ten, but about one magnetic run in fifty ended in another state."}, "notes": ["A learned potential took the relaxation's first steps, and DFT finished it. No distortion of lower symmetry was looked for, except any that an order of spins or orbitals brings, so the crystal may be unstable against one.", "The hull is built from a list of measured and predicted phases of these elements, in the same method. Most of those were relaxed by a learned potential and then loosely by DFT, which in a few left the potential's cell as it was.", "In our tests the cohesive energies of 22 transition metals missed by 0.4 eV per atom on average, and a compound carries its elements' errors in proportion.", "A label such as S1 counts that element's sites, in the structure's order.", "Our list of phases has no other structure of this formula, so none was compared.", "r²SCAN can choose the wrong magnetic order, or give one to a crystal that really has none."], "caution": "Some of these results are doubtful; see the notes after them.", "structure": {"cell": {"a": 10.28, "c": 6}, "sites": [["La", "6c", 0.1396, 0.3755, 0], ["Mn", "2a", 0, 0, 0.2261], ["Fe", "2b", "1/3", "2/3", 0.5844], ["S", "2b", "1/3", "2/3", 0.2129], ["S", "6c", 0.0871, 0.2335, 0.4689], ["S", "6c", 0.1012, 0.5828, 0.7249]], "relaxed_in": "r²SCAN", "before_relaxation": {"source": "a calculated one from the Materials Project", "space_group": "P6_3", "cell": {"a": 10.258, "c": 6.04}, "sites": [["La", "6c", 0.1405, 0.376, 0], ["Mn", "2a", 0, 0, 0.224], ["Fe", "2b", "1/3", "2/3", 0.5852], ["S", "2b", "1/3", "2/3", 0.2146], ["S", "6c", 0.0882, 0.2342, 0.4618], ["S", "6c", 0.1007, 0.5829, 0.7266]]}}, "values": {"formation_energy_eV_per_atom": -1.887, "energy_above_hull_meV_per_atom": 0, "cohesive_energy_eV_per_atom": 5.25, "band_gap_eV": 1.2, "gap_is_direct": true, "least_direct_gap_eV": 1.2, "density_g_per_cm3": 4.55, "volume_Å3_per_atom": 22.88, "magnetic_order": "antiferromagnetic", "kind_of_order_is_decided_in_this_method": true, "net_moment_μB_per_formula_unit": 0.0, "dimensions_of_bonding": 3, "is_polar": true, "nearest_neighbours_Å": {"Fe–S": 2.23, "Mn–S": 2.56, "La–S": 2.87}, "neighbours": {"La": "8 S at 2.87 to 3.43 Å", "Mn": "6 S (3 at 2.56 and 3 at 2.61 Å) and 2 Mn at 3.00 Å [MnS₆ octahedron]", "Fe": "4 S (1 at 2.23 and 3 at 2.26 Å) [FeS₄ tetrahedron]", "S1": "1 Fe at 2.23 Å and 3 La at 2.93 Å", "S2": "2 Mn at 2.56 and 2.61 Å (71° apart) and 4 La (2 at 2.96, 1 at 3.09 and 1 at 3.43 Å)", "S3": "1 Fe at 2.26 Å and 3 La (1 at 2.87, 1 at 2.97 and 1 at 3.03 Å)"}, "shortest_distances_of_other_pairs_Å": {"La–Fe": 3.63, "La–Mn": 3.64}, "lowest_mixture_of_other_formulas": [{"formula": "La2S3", "space_group": "Pnma", "share_of_atoms": 0.625, "formation_energy_eV_per_atom": -2.517, "structure_is_from": "the Materials Project"}, {"formula": "Mn2FeS4", "space_group": "Fd-3m", "share_of_atoms": 0.194, "formation_energy_eV_per_atom": -0.877, "structure_is_by_analogy": true}, {"formula": "Fe4S5", "space_group": "P4/n", "share_of_atoms": 0.125, "formation_energy_eV_per_atom": -0.563, "structure_is_from": "Alexandria"}, {"formula": "MnS", "space_group": "F-43m", "share_of_atoms": 0.056, "formation_energy_eV_per_atom": -1.12, "structure_is_from": "the Materials Project"}], "energy_above_that_mixture_meV_per_atom": -11}, "notes_on_the_results": {"notes": ["Through its 8 S, La shares faces with 2 La and 2 Mn, edges with 4 La and 1 Fe, and corners with 6 La, 2 Mn and 2 Fe. Through its 6 S, Mn shares faces with 6 La and 2 Mn, and corners with 6 La. Through its 4 S, Fe shares edges with 3 La, and corners with 6 La.", "The formation energy is relative to double hcp La, antiferromagnetic δ-Mn (lower in r²SCAN than its usual form), ferromagnetic bcc Fe and orthorhombic S₈.", "The MnS in the mixture lies 45 meV per atom below its usual form, which is in space group Fm-3m (COD 9008675).", "The relaxed crystal is itself among the listed phases, one from the Materials Project, and the Materials Project or the COD lists a sample in its space group.", "The band gap is direct, at a point near k = (0, 0, 0.43). Here k is in the reciprocal axes of the conventional cell.", "Without a U, the gap in r²SCAN of a compound with moments on an open d shell can be several times too narrow."]}, "run_times": {"relaxation_and_ground_state": ["The learned potential PET-OMat, first guess at the structure, which DFT may not use (24 atoms): 10 s on 4 vCPUs (AMD EPYC).", "r²SCAN single point (24 atoms, 36 k-points, spin-polarised): 44 s on 4 vCPUs (AMD EPYC).", "r²SCAN single point, 16 runs (spin-polarised): from 11 s (24 atoms, 80 k-points, light settings) to 45 s (48 atoms, 40 k-points, light settings) on 16 vCPUs (AMD EPYC), summing to 6.6 min.", "r²SCAN relaxation, 2 runs (24 atoms, spin-polarised, 6 steps): 33 s (45 k-points) and 54 s (36 k-points) on 16 vCPUs (AMD EPYC).", "r²SCAN single point with band energies, 3 runs (24 atoms, 96 k-points, spin-polarised): from 44 s (bands at 9 k-points) to 97 s (bands at 60 k-points) on 16 vCPUs (AMD EPYC), summing to 3.5 min.", "Together these used 3.1 vCPU-hours."]}}